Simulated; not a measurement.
{"series": "The residual resistivity of silicides with Ir on sites of the other element, about 12 for each 100 of all the crystal's sites", "what_changes": "the host", "about": "These values are gathered from the members' own records, and the series may have further members that aren't given here. A pair of members is compared in the methods that have both. The methods disagree on it if two put it in opposite orders, each by more than any stated margin, and it's otherwise too close to tell if one is within that margin. Signs are counted likewise. A percentage is null where the mean size is within the margin. Agreement between methods doesn't show that they're right.", "quantities": [{"quantity": "the residual resistivity, in µΩ·cm", "methods_and_checks": ["The Kubo–Greenwood formula on plane-wave DFT in VASP, with our own extrapolation from an added scattering rate η to none, in three random supercells of about 200 sites, with their atoms at rest after relaxations by a learned potential and then PBEsol. The cells' scatter leaves a value unsure by several per cent or more, in all the methods alike, so close members' order is unsure. We didn't calculate whether a crystal would hold so much disorder. We compared about 680 of our results with about 3 defects for each 100 sites, in PBEsol, with the dilute limit by another method and program, which they needn't match exactly. In hosts with ample carriers, about 530 defects with no spin gave a median of 0.99 times that limit, with four fifths between 0.78 and 1.22 times, and all between 0.3 and 2.5. Another 70 weak scatterers, whose limit is under 5 µΩ·cm, gave 0.8 to 2.3 times, and 34 that were run with spin 0.2 to 1.9. In semimetals and other hosts with few carriers, 46 gave 0.1 to 3.3 times. That leaves out the cases that we call unresolved and ten whose guests lay in another place, and no larger amount was compared. The functionals share these errors, so their spread is no bound on them. This method narrowly passed its lab check on crystals. r²SCAN (or PBEsol, for three with moments) was off by a factor of 1.32 on average, where our limit for passing is 1.35, against the measured residual resistivities of 21 crystals with 2 to 26% of vacancies or solutes. It gave 0.6 to 1.3 times the measured value, but 3.5 times for one nitride whose perfect crystal is unstable. It put in the right order all ten pairs that differ only in amount, and whose measured values differ by over 20%. None had interstitials or exchanged atoms, and none was of NiAl, TiN, Ru, Mo, Rh or Ir."], "members": [{"member": "CoSi2 (fluorite), with 12.1 for each 100 of all its sites, which is 36% of its Co sites", "note": "A cell changed its shape by 3%, which a film's surroundings might not allow.", "r²SCAN": 45.8, "PBEsol": 44.7, "LDA": 44.4}, {"member": "NiSi (MnP type), with 12.0 for each 100 of all its sites, which is 24% of its Ni sites", "note": "In r²SCAN, PBEsol and LDA the cells differ so much that the value is over 15% unsure.", "r²SCAN": 80.6, "PBEsol": 77.8, "LDA": 77.2}, {"member": "TiSi2 (C54), with 11.9 for each 100 of all its sites, which is 36% of its Ti sites", "note": "A cell changed its shape by 4%, which a film's surroundings might not allow.", "r²SCAN": 286.0, "PBEsol": 275.0, "LDA": 274.0}], "agreement": {"margin": 2.0, "all methods": {"on_each_member's_sign": {"agree": 3, "disagree": 0}, "on_each_pair's_order": {"agree": 3, "disagree": 0}}, "PBEsol against r²SCAN": {"on_each_member's_sign": {"agree": 3, "disagree": 0}, "on_each_pair's_order": {"agree": 3, "disagree": 0}, "mean_difference": -4.97, "mean_absolute_difference_as_percent_of_the_mean_size": 3.6, "mean_absolute_difference_in_changes_between_members_as_percent_of_their_mean_size": 4.1}, "LDA against r²SCAN": {"on_each_member's_sign": {"agree": 3, "disagree": 0}, "on_each_pair's_order": {"agree": 3, "disagree": 0}, "mean_difference": -5.6, "mean_absolute_difference_as_percent_of_the_mean_size": 4.1, "mean_absolute_difference_in_changes_between_members_as_percent_of_their_mean_size": 4.4}}}]}